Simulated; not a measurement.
{"formula": "C18H28MnN6O2S2", "space_group": "P-1", "property": "magnetic ordering temperature, exchange couplings and magnons", "method": {"name": "r²SCAN+rVV10 fit to collinear orders' energies, with a classical Monte Carlo", "program": "The DFT code and UppASD 6.0.2", "known_error": "On insulators in our tests, it came within a quarter of the measured ordering temperature for 8 of 17, and was mostly too high."}, "notes": ["These values belong to the calculated collinear order, which may well not be the real one, and another order would have others.", "The couplings are from the energies of collinear orders, with the relaxed crystal held. 12 runs were made, in cells of up to 114 atoms. The k-meshes have 12 points.", "The model leaves out anisotropy, which can hold a collinear order against a small gain.", "The Curie–Weiss temperature is much rougher than an ordering temperature, and can have the wrong sign where couplings compete.", "A coupling's neighbours are the number of such pairs that an atom of its first site has, on average.", "With the same couplings, quantum spins S would have mean-field and Curie–Weiss temperatures (S + 1)/S times as large as these classical ones.", "For Cr, Mn, Fe and Ni, r²SCAN's couplings are about 1.2 to 2.2 times too strong (judging by Alaei et al., arXiv:2504.15764). Classical spins order too low, which partly hides that in the temperature.", "The remaining notes are on the crystal's structure and ground state.", "Without a U, the gap in r²SCAN+rVV10 of a compound with moments on an open d shell can be several times too narrow.", "r²SCAN+rVV10 can choose the wrong magnetic order, or give one to a crystal that really has none."], "caution": "Some of these results are doubtful; see the notes after them.", "values": {"curie_temperature_K": null, "mean_field_temperature_K": null, "curie_weiss_temperature_K": -1.3, "model_keeps_the_order": false, "magnon_bandwidth_meV": null, "mean_spins_with_what_they_induce_μB": {"Mn": 5.0}, "chief_couplings": [{"pair": "Mn–Mn", "distance_Å": 6.97, "neighbours": 2, "J_meV": -0.17}]}, "structure": {"cell": {"a": 6.968, "b": 8.24, "c": 10.097, "alpha": 75.68, "beta": 84.12, "gamma": 77.88}, "sites": [["N", "2i", 0.0862, 0.2135, 0.8402], ["N", "2i", 0.1334, 0.0751, 0.1519], ["N", "2i", 0.2279, 0.63, 0.5422], ["H", "2i", -0.0031, 0.3803, 0.9659], ["H", "2i", 0.0059, 0.8437, 0.5587], ["H", "2i", 0.0694, 0.6335, 0.7984], ["H", "2i", 0.1812, 0.0724, 0.695], ["H", "2i", 0.18, 0.5748, 0.3555], ["H", "2i", 0.2391, 0.8881, 0.4859], ["H", "2i", 0.274, 0.3048, 0.5164], ["H", "2i", 0.2063, 0.8065, 0.6637], ["H", "2i", 0.3238, 0.7323, 0.3439], ["H", "2i", 0.3516, 0.6343, 0.1313], ["H", "2i", 0.3584, 0.8507, 0.8697], ["H", "2i", 0.4256, 0.5137, 0.4048], ["H", "2i", 0.4797, 0.807, 0.1044], ["H", "2i", 0.4528, 0.3487, 0.9957], ["Mn", "1a", 0, 0, 0], ["C", "2i", 0.0593, 0.3701, 0.8647], ["C", "2i", 0.1018, 0.5117, 0.7705], ["C", "2i", 0.1628, 0.1981, 0.7153], ["C", "2i", 0.1655, 0.8013, 0.5637], ["C", "2i", 0.183, 0.4953, 0.639], ["C", "2i", 0.2147, 0.33, 0.6143], ["C", "2i", 0.2507, 0.1067, 0.2128], ["C", "2i", 0.2924, 0.611, 0.4044], ["C", "2i", 0.4243, 0.7233, 0.0548], ["O", "2i", 0.2836, 0.8198, 0.9568], ["S", "2i", 0.4088, 0.15, 0.3004]], "relaxed_in": "r²SCAN+rVV10", "starting_structure": "a measured one from the Crystallography Open Database"}, "ground_state": {"method": "r²SCAN+rVV10", "program": "dft", "energy_above_hull_meV_per_atom": 181, "magnetic_order": "ferromagnetic", "kind_of_order_is_decided_in_this_method": false}, "notes_on_the_results": {"notes": ["They are fitted to E = −Σ J e·e over pairs of unit vectors, so a positive J favours parallel spins. There are 3 couplings, out to 10.1 Å, which take in those of longer bonds. Of the couplings, 2 are too small to tell from none, and taken as none. The fit misses the energies by 0.01 meV per spin, where those energies span 0.35 meV per spin. One of the orders lies 0.33 meV per spin below the calculated order.", "All of one atom's couplings add up to: Mn −0.33 meV.", "Cooled in UppASD, the model ends in a spiral or canted state, 0.33 meV per spin below this order. In that state the Mn–Mn pairs at 6.97 Å that are parallel in this order have a mean cosine of −1.00.", "In a classical Monte Carlo (UppASD) it is disordered even at a twenty-fifth of the 1.3 K of mean field, so no ordering temperature or magnons are given. Its couplings of over a twentieth of the strongest join the spins only into chains.", "The remaining notes are on the crystal's structure and ground state.", "Its volume ends 6% smaller than in the measured structure from which it began. The calculation leaves out thermal and zero-point expansion.", "The magnetic order is undecided, since the lowest states are too close to rank with confidence."]}, "run_times": {"this_property": ["r²SCAN+rVV10 single point, 12 runs (114 atoms, 12 k-points, spin-polarised): 23 to 54 s each on 16 vCPUs (Intel Xeon), summing to 5.9 min.", "UppASD, classical Heisenberg Monte Carlo temperature scan with the model's ground state (1 spin and 1 coupling per cell, supercells of some thousands of spins): 11 s on 16 vCPUs (AMD EPYC).", "Together these used 97 vCPU-minutes."]}}